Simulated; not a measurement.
{"formula": "Sc2Sb", "space_group": "I4/mmm", "property": "plasma frequency and Fermi velocity", "method": {"name": "r²SCAN", "program": "The DFT code and BoltzTraP2 26.3.1", "known_error": "In our tests on 28 metals, its plasma frequencies missed the measured ones by 13% in the median and were mostly too high, most of all in the magnets Fe and FeSn, at 1.7 and 2.6 times the measured."}, "notes": ["BoltzTraP2 interpolated the bands from 161 irreducible k-points. The sums over the Fermi surface are at 300 K, without spin–orbit coupling. The plasma frequency is Drude's, unscreened. All electrons are taken to have one mean free path λ, which isn't calculated. Correlations that make electrons heavier are left out.", "These are the figures of the magnetic order that is given, and can change much with that order.", "The remaining notes are on the crystal's structure and ground state.", "r²SCAN can give a metal moments that are too large, or that the real one lacks, and can choose the wrong order."], "caution": "The crystal's structure or ground state is in some doubt; see the notes after the results.", "structure": {"cell": {"a": 4.232, "c": 15.702}, "sites": [["Sc", "4c", 0, 0.5, 0], ["Sc", "4e", 0, 0, 0.1744], ["Sb", "4e", 0, 0, 0.3615]], "relaxed_in": "r²SCAN", "starting_structure": "a calculated one from the Alexandria database"}, "values": {"plasma_frequency_eV": 2.83, "rms_fermi_velocity_1e5_m_per_s": 2.89, "resistivity_times_mean_free_path_1e-16_ohm_m2": 18.8, "lowest_plasma_frequency_eV": 2.4, "highest_plasma_frequency_eV": 3.03, "resistivity_times_mean_free_path_along_best_axis_1e-16_ohm_m2": 16.3, "resistivity_times_mean_free_path_along_worst_axis_1e-16_ohm_m2": 26.7, "spin_polarisation_of_current_percent": 16}, "ground_state": {"method": "r²SCAN", "program": "dft", "energy_above_hull_meV_per_atom": 33, "magnetic_order": "ferromagnetic"}, "notes_on_the_results": {"notes": ["The plasma frequency is 3.03 eV in the ab plane and 2.40 along c, with a root mean square of 2.83.", "The resistivity times λ is 16.3 × 10⁻¹⁶ Ω m² in the ab plane and 26.7 along c, with a harmonic mean of 18.8.", "The mean plasma frequency is 2.16 eV for the majority spin and 1.84 eV for the minority spin, which add in squares. In these sums the two spins have 0.52 and 0.35 states per eV and atom, with root-mean-square velocities of 2.85 and 2.95 × 10⁵ m/s. With one relaxation time, the current's spin polarisation is 16%, in favour of the majority spin.", "The remaining notes are on the crystal's structure and ground state.", "The crystal lies 33 meV per atom above another structure of this formula, a measured one (COD 8100587) in space group P4/nmm."]}, "run_times": {"this_property": ["r²SCAN single point with band energies, 3 runs (6 atoms, 784 k-points, spin-polarised): from 13 s (bands at 60 k-points) to 15 s (bands at 320 k-points) on 16 vCPUs (AMD EPYC), summing to 43 s.", "BoltzTraP2, band interpolation and Boltzmann transport, 2 runs (6 atoms, 10 bands): 7 s (60 irreducible k-points) and 8 s (161 irreducible k-points) on 4 vCPUs (Intel Xeon).", "Together these used 12 vCPU-minutes."]}}